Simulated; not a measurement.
{"formula": "Ni2AuSn4", "space_group": "R-3m", "property": "electric field gradients and quadrupole couplings", "method": {"name": "r²SCAN", "program": "dft", "known_error": "These runs use's own PAW data, which differ from the ground state's."}, "notes": ["The gradients are for atoms at rest. Vzz is the tensor's principal value of largest size. A coupling is the size of eQVzz/h, for the isotope's tabulated quadrupole moment Q (Stone, IAEA, INDC(NDS)-0833, 2021). A site's number counts its element's sites in the structure's order.", "Spin–orbit coupling is left out, which can move the gradients at and beside Au and Sn. In our tests it moved some heavy elements' by next to nothing, and Bi's in Bi₂Se₃ by over half."], "caution": "Some of these results are doubtful; see the notes after them.", "values": {"sites": {"Ni": {"Vzz_1e21_V_per_m2": null}, "Au": {"Vzz_1e21_V_per_m2": -22.9, "asymmetry": 0.0, "Vzz_axis": "along c (towards a neighbouring Ni)", "isotope": "197Au", "quadrupole_coupling_size_MHz": 304, "highest_NQR_line_MHz": 152}, "Sn1": {"Vzz_1e21_V_per_m2": 3.33, "asymmetry": 0.0}, "Sn2": {"Vzz_1e21_V_per_m2": 10.1, "asymmetry": 0.0}}}, "structure": {"cell": {"a": 4.236, "c": 26.614}, "sites": [["Ni", "6c", 0, 0, 0.0996], ["Au", "3a", 0, 0, 0], ["Sn", "6c", 0, 0, 0.2004], ["Sn", "6c", 0, 0, 0.3894]], "relaxed_in": "r²SCAN", "starting_structure": "a calculated one from the Materials Project"}, "ground_state": {"method": "r²SCAN", "program": "dft", "energy_above_hull_meV_per_atom": 0, "magnetic_order": "none"}, "notes_on_the_results": {"notes": ["In 10²¹ V/m², Vzz comes out as −0.13 (asymmetry 0.00) at Ni. That isn't given as a value, since it changes much with the k-points.", "By Löwdin's projections in the DFT code, Au's d orbitals hold 9.61 electrons, and dxy + dx²−y² − (dxz + dyz)/2 − dz² is +0.01, with z along the axis of Vzz. These counts move charge from anions to cations, so they compare only between sites with like neighbours, and to about 0.03 electron. A positive imbalance makes Vzz more positive, but uneven p orbitals, which aren't counted, often outweigh it.", "The gradient at Au is less sure than the known error says. Those of linear gold(I) were 11 to 38% too small, and those of square-planar gold(III) up to 1.9 mm/s off, most of all where the measured one is near zero.", "At Sn1 and Sn2, a coarser mesh of k-points may change the gradient by up to a quarter, or by 0.04 × 10²¹ V/m² where it is small."]}, "run_times": {"this_property": ["r²SCAN single point with electric field gradients (7 atoms, 3,200 k-points): 2.4 min on 4 vCPUs (Intel Xeon).", "r²SCAN single point with electric field gradients on a coarser k-mesh as a check (7 atoms, 1,350 k-points): 32 s on 4 vCPUs (Intel Xeon).", "r²SCAN single point (7 atoms, 722 k-points): 13 s on 4 vCPUs (AMD EPYC).", "Together these used 13 vCPU-minutes."]}}